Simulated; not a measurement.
{"formula": "C10H10Cl2O3", "space_group": "P2_1", "property": "electric field gradients and quadrupole couplings", "method": {"name": "r²SCAN+rVV10", "program": "dft", "known_error": "In our tests on 74 crystals, 83 quadrupole couplings of various elements lay typically 10% from the measured ones, and within 25% four times in five, though small ones can be far off."}, "notes": ["The gradients are for atoms at rest. Vzz is the tensor's principal value of largest size. A coupling is the size of eQVzz/h, for the isotope's tabulated quadrupole moment Q (Stone, IAEA, INDC(NDS)-0833, 2021). A site's number counts its element's sites in the structure's order.", "Our tests had no ²H. Where water or a CH₃, NH₃ or NH₄ group turns, a measured coupling is an average, and can be far smaller.", "The remaining notes are on the crystal's structure and ground state.", "In a crystal of molecules, the gap in r²SCAN+rVV10 was typically 35 to 45% narrower than by G₀W₀ in our tests."], "caution": "Some of these results are doubtful; see the notes after them.", "structure": {"cell": {"a": 7.701, "b": 8.702, "c": 7.964, "beta": 110.52}, "sites": [["C", "2a", 0.0012, 0, 0.2892], ["C", "2a", 0.0862, 0.5861, 0.5967], ["C", "2a", 0.2007, 0.048, 0.3236], ["C", "2a", 0.2445, 0.0656, 0.1536], ["C", "2a", 0.2472, 0.9426, 0.0412], ["C", "2a", 0.2853, 0.5444, 0.6267], ["C", "2a", 0.2855, 0.2097, 0.0985], ["C", "2a", 0.2902, 0.9599, 0.8868], ["C", "2a", 0.3365, 0.1041, 0.8419], ["C", "2a", 0.334, 0.2297, 0.9478], ["H", "2a", 0.0053, 0.3771, 0.6858], ["H", "2a", 0.086, 0.5183, 0.851], ["H", "2a", 0.221, 0.1602, 0.3886], ["H", "2a", 0.2938, 0.4197, 0.6111], ["H", "2a", 0.2885, 0.8614, 0.8032], ["H", "2a", 0.3168, 0.7226, 0.4849], ["H", "2a", 0.3727, 0.118, 0.7233], ["H", "2a", 0.3696, 0.3433, 0.9156], ["H", "2a", 0.3662, 0.571, 0.7683], ["H", "2a", 0.4431, 0.9906, 0.4901], ["O", "2a", 0.0088, 0.6868, 0.4917], ["O", "2a", 0.3219, 0.9412, 0.4467], ["O", "2a", 0.3593, 0.6162, 0.5091], ["Cl", "2a", 0.1965, 0.7583, 0.0939], ["Cl", "2a", 0.2749, 0.3751, 0.2177]], "relaxed_in": "r²SCAN+rVV10", "starting_structure": "a measured one from the Crystallography Open Database"}, "values": {"sites": {"C1": {"Vzz_1e21_V_per_m2": 0.91, "asymmetry": 0.93}, "C2": {"Vzz_1e21_V_per_m2": 5.45, "asymmetry": 0.15}, "C3": {"Vzz_1e21_V_per_m2": 3.54, "asymmetry": 0.61}, "C4": {"Vzz_1e21_V_per_m2": 1.73, "asymmetry": 0.25}, "C5": {"Vzz_1e21_V_per_m2": -3.32, "asymmetry": 0.72}, "C6": {"Vzz_1e21_V_per_m2": 3.34, "asymmetry": 0.07}, "C7": {"Vzz_1e21_V_per_m2": -3.37, "asymmetry": 0.73}, "C8": {"Vzz_1e21_V_per_m2": 2.36, "asymmetry": 0.34}, "C9": {"Vzz_1e21_V_per_m2": 3.2, "asymmetry": 0.01}, "C10": {"Vzz_1e21_V_per_m2": 2.33, "asymmetry": 0.33}, "H1": {"Vzz_1e21_V_per_m2": 2.61, "asymmetry": 0.06, "isotope": "2H", "quadrupole_coupling_size_MHz": 0.18, "highest_NQR_line_MHz": 0.138}, "H2": {"Vzz_1e21_V_per_m2": 2.7, "asymmetry": 0.07, "isotope": "2H", "quadrupole_coupling_size_MHz": 0.187, "highest_NQR_line_MHz": 0.143}, "H3": {"Vzz_1e21_V_per_m2": 2.58, "asymmetry": 0.06, "isotope": "2H", "quadrupole_coupling_size_MHz": 0.178, "highest_NQR_line_MHz": 0.136}, "H4": {"Vzz_1e21_V_per_m2": 2.64, "asymmetry": 0.1, "isotope": "2H", "quadrupole_coupling_size_MHz": 0.182, "highest_NQR_line_MHz": 0.141}, "H5": {"Vzz_1e21_V_per_m2": 2.93, "asymmetry": 0.07, "isotope": "2H", "quadrupole_coupling_size_MHz": 0.202, "highest_NQR_line_MHz": 0.155}, "H6": {"Vzz_1e21_V_per_m2": 3.54, "asymmetry": 0.15, "isotope": "2H", "quadrupole_coupling_size_MHz": 0.245, "highest_NQR_line_MHz": 0.193}, "H7": {"Vzz_1e21_V_per_m2": 2.91, "asymmetry": 0.06, "isotope": "2H", "quadrupole_coupling_size_MHz": 0.201, "highest_NQR_line_MHz": 0.154}, "H8": {"Vzz_1e21_V_per_m2": 2.94, "asymmetry": 0.07, "isotope": "2H", "quadrupole_coupling_size_MHz": 0.203, "highest_NQR_line_MHz": 0.156}, "H9": {"Vzz_1e21_V_per_m2": 2.53, "asymmetry": 0.08, "isotope": "2H", "quadrupole_coupling_size_MHz": 0.175, "highest_NQR_line_MHz": 0.135}, "H10": {"Vzz_1e21_V_per_m2": 3.66, "asymmetry": 0.14, "isotope": "2H", "quadrupole_coupling_size_MHz": 0.253, "highest_NQR_line_MHz": 0.198}, "O1": {"Vzz_1e21_V_per_m2": -17.5, "asymmetry": 0.34, "isotope": "17O", "quadrupole_coupling_size_MHz": 10.9, "highest_NQR_line_MHz": 3.19}, "O2": {"Vzz_1e21_V_per_m2": -17.0, "asymmetry": 0.86, "isotope": "17O", "quadrupole_coupling_size_MHz": 10.5, "highest_NQR_line_MHz": 2.85}, "O3": {"Vzz_1e21_V_per_m2": -17.2, "asymmetry": 0.92, "isotope": "17O", "quadrupole_coupling_size_MHz": 10.6, "highest_NQR_line_MHz": 2.85}, "Cl1": {"Vzz_1e21_V_per_m2": 35.4, "asymmetry": 0.14, "Vzz_axis": "towards a neighbouring C", "isotope": "35Cl", "quadrupole_coupling_size_MHz": 70.0, "highest_NQR_line_MHz": 35.1}, "Cl2": {"Vzz_1e21_V_per_m2": 35.0, "asymmetry": 0.14, "Vzz_axis": "towards a neighbouring C", "isotope": "35Cl", "quadrupole_coupling_size_MHz": 69.1, "highest_NQR_line_MHz": 34.6}}}, "ground_state": {"method": "r²SCAN+rVV10", "program": "dft", "energy_above_hull_meV_per_atom": 249, "magnetic_order": "none"}, "notes_on_the_results": {"notes": ["By Löwdin's projections, Cl1's p orbital along the axis of Vzz holds 1.27 electrons, and the two across it 1.93 each on average; Cl2's p orbital along the axis of Vzz holds 1.27 electrons, and the two across it 1.93 each on average. These counts move charge from anions to cations, so they compare only between sites with like neighbours, and to about 0.03 electron. In our tests such counts followed large changes of a gradient, but not always those of about 10%.", "Where the asymmetry is near 1, Vzz's sign and axis say little.", "The remaining notes are on the crystal's structure and ground state.", "Its volume ends 5% smaller than in the measured structure from which it began. The calculation leaves out thermal and zero-point expansion."]}, "run_times": {"this_property": ["r²SCAN+rVV10 single point with electric field gradients (50 atoms, 72 k-points): 20 s on 16 vCPUs (AMD EPYC).", "r²SCAN+rVV10 single point (50 atoms, 72 k-points): 34 s on 16 vCPUs (AMD EPYC).", "Together these used 14 vCPU-minutes."]}}